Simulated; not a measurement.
{"formula": "TiV2MoO6", "space_group": "R3", "property": "lattice thermal conductivity", "of": {"temperature_K": 600}, "method": {"name": "the phonons' Boltzmann equation with three-phonon, four-phonon and isotope scattering but none by spins, and wave-like tunnelling between branches, on forces from r²SCAN+U", "program": "Our DFT code, phono3py 4.13 and FourPhonon 1.3, with our own scripts for the force constants", "known_error": "Our test against measurement left out runs that failed such a check."}, "notes": ["The crystal is taken as perfectly ordered, and any mixing of its elements on one kind of site, as in a solid solution, would usually lower the conductivity, and greatly if their masses differ widely.", "The forces are those of the antiferromagnetic state that was calculated, at 0 K. Heat that the spins carry is left out, and so is their scattering of phonons. That scattering would lower the lattice's part, above all where the spins are disordered. In our test at 300 K, MnF₂, MnO and MnTe, and NiO and Fe₂O₃ with a U, came out at 0.7 to 1.4 times their measured conductivities, but Cr₂O₃ at 3.4 times.", "An element's sites are numbered in the order in which the structure lists them.", "Wavevectors q are in the reciprocal axes of the conventional cell.", "The remaining notes are on the crystal's structure and ground state.", "In r²SCAN+U, our DFT code puts Mo₂O₃, of which our lists have no measured sample, 0.2 eV per Mo below a mixture of Mo and MoO₂, with the metal at its fitted energy. VASP, whose U acts on other orbitals, puts it 0.1 eV above. So the energy of a reaction in which trivalent Mo changes its valence is unsure by a few tenths of an eV per Mo, which can bear on the energy above the hull.", "The gap in r²SCAN+U may be too narrow, but a U on Mo or W can also open a gap in a crystal that is really a metal.", "r²SCAN+U can choose the wrong magnetic order, or give one to a crystal that really has none."], "caution": "Some of these results are doubtful; see the notes after them.", "values": {"conductivity_W_per_m_K": null}, "structure": {"cell": {"a": 5.093, "c": 14.347}, "sites": [["Ti", "3a", 0, 0, 0], ["V", "3a", 0, 0, 0.1951], ["V", "3a", 0, 0, 0.6988], ["Mo", "3a", 0, 0, 0.5029], ["O", "9b", -0.0076, 0.6917, 0.095], ["O", "9b", 0.0157, 0.3219, 0.6038]], "relaxed_in": "r²SCAN+U (U = 1.4 eV on Ti, 1 eV on V and 2.7 eV on Mo)", "starting_structure": "a calculated one from the Alexandria database"}, "ground_state": {"method": "r²SCAN+U", "program": "our DFT code", "energy_above_hull_meV_per_atom": 12, "magnetic_order": "antiferromagnetic"}, "notes_on_the_results": {"notes": ["The conductivity isn't settled, since the fitted force constants miss the cubic forces by 28.3%, where the limit is 25%. That is a failure of the fit, which in a magnet or a metal can come of the electrons changing their state as the atoms move.", "The solution itself came to 4.43 W/(m K), as a mean over directions. That and the figures below may be far off, and count as no values. The force constants were fitted to the forces in 70 randomly displaced supercells, with Born charges found by perturbation theory in our DFT code with PBEsol+U, on the crystal as relaxed in that, with a U of 4.38 eV on Mo and 2.4 eV on V.", "By direction, the solution came to 4.74 W/(m K) in the plane of a and b, and 3.82 along c.", "The heat capacity is 3.58 MJ/(m³ K). In displacements as large as classical thermal motion's, the cubic forces are 23% of the harmonic ones. The strongest bonds set that figure, which says little of a loosely held atom. Over all the modes, most of which carry little heat, the phonons' widths are on average 4.1% of their frequencies. Four-phonon collisions make 6% of the scattering of those that carry the heat.", "Half of the heat is carried by phonons below 88 cm⁻¹, and nine tenths below 221, in a spectrum that reaches 675. Half is carried by free paths of over 16 nm, in modes that hold 0.66% of the heat capacity. Half is carried by phonons that are faster than 3.9 km/s, and half by those that live longer than 3.4 ps. These medians follow whichever modes still carry the heat, so more scattering can raise them.", "By frequency, in steps of 50 cm⁻¹ from zero, the shares of the heat are 14, 44, 23, 7, 6 and 3%, with 4% above 300. By branch, counted from the lowest at each wavevector, the first 6 carry 20, 28, 36, 2, 1 and 1%, and the other 24 together 11%.", "These are the 8 modes with the largest shares of the heat on this mesh of 1,089 wavevectors, each with its number of equivalent wavevectors, its frequency, speed and lifetime, and their joint share: branch 3 at q = (1/11, 0, 0), ×6, 52 cm⁻¹, 7.5 km/s, 21 ps, 10.8%; branch 3 at q = (0, 0, 1/3), ×2, 58 cm⁻¹, 7.4 km/s, 25 ps, 5.5%; branch 2 at q = (1/11, 0, 0), ×6, 31 cm⁻¹, 4.5 km/s, 23 ps, 4.3%; branch 3 at q = (1/11, 1/11, 0), ×6, 89 cm⁻¹, 7.3 km/s, 6.9 ps, 2.7%; branch 2 at q = (0, 1/11, 1/3), ×6, 40 cm⁻¹, 3.8 km/s, 18 ps, 2.3%; branch 3 at q = (1/11, 0, 1/3), ×6, 76 cm⁻¹, 7.2 km/s, 3.9 ps, 1.9%; branch 3 at q = (2/11, 0, 0), ×6, 102 cm⁻¹, 7.0 km/s, 5.3 ps, 1.8%; branch 3 at q = (0, 1/11, 1/3), ×6, 77 cm⁻¹, 7.2 km/s, 3.4 ps, 1.6%. The modes nearest Γ also stand for the longer waves that the mesh misses, so their shares, and those of the lowest frequencies, depend on the mesh.", "It would be 6% higher without four-phonon scattering, the same with one isotope of each element, and the same by relaxation times. Tunnelling between modes gives 15% of it, or 0.67 W/(m K), which is left out of the shares of the heat above. Our own correction for the longest sound waves, which phono3py's mesh samples poorly, gives 12% of the conductivity. In grains of 100 nm, whose walls scatter every phonon, it is 3.51 W/(m K), or 79% as much. That includes 0.67 W/(m K) of tunnelling, which was calculated again with the walls' scattering added to the modes' widths. Of the heat in those grains, tunnelling aside, half is carried below 102 cm⁻¹ and nine tenths below 241, and the lowest three branches carry 79%. With tunnelling, the conductivity within such a grain is 3.76 W/(m K) along a, 3.76 along b and 3.01 along c. Tunnelling isn't calculated again for the mean values without four-phonon scattering and with one isotope of each element, but is held at 0.67 W/(m K).", "By the fitted force constants, the lowest optical mode at Γ is 208 cm⁻¹, moving the atoms mostly perpendicular to c, with 33% of its kinetic energy on Mo, 31% on V (23% on V1), 18% on Ti and 18% on O (13% on O2); and the lowest mode of the waves that double the cell, at q = (0, 0, 3/2), is 102 cm⁻¹, moving the atoms mostly perpendicular to c, with 34% of its kinetic energy on V (32% on V1), 31% on Mo and 26% on O (16% on O1 and 10% on O2). A mode can be low because its atoms are heavy, so these shares needn't show which atom is held most loosely.", "At 600 K its phonons are strongly damped. Heat then also shifts their frequencies, which is left out, and can change the value by a third or more.", "A separate calculation of its harmonic spectrum, by frozen waves, found no imaginary mode at its own wavevectors.", "The remaining notes are on the crystal's structure and ground state.", "The lowest calculated mixture of competing phases rests on the fitted energy of Mo, with which that metal's compounds are usually off by 0.1 eV for each of its atoms, and seldom by over 0.3. Alloys and other metal-rich compounds of Mo are left out in r²SCAN+U, and one of them might lower the mixture."]}, "run_times": {"this_property": ["Drawing of randomly displaced supercells: 2 s on 4 vCPUs (Intel Xeon).", "Our DFT code, r²SCAN+U single point, 74 runs (spin-polarised): from 22 s (60 atoms, 2×2×2 k-mesh) to 9.4 min (100 atoms, 18 k-points) on 16 vCPUs, summing to 2.2 h.", "Our DFT code, PBEsol+U single point, 4 runs (20 atoms, spin-polarised): from 5 s (32 k-points, light settings) to 11 s (49 k-points) on 4 vCPUs, summing to 33 s.", "Our DFT code, PBEsol+U single point, 2 runs (20 atoms, spin-polarised): 12 s (242 k-points) and 18 s (256 k-points) on 16 vCPUs.", "Our DFT code, PBEsol+U search for the lowest filling of the orbitals, 2 runs (20 atoms, 16 k-points, spin-polarised, light settings): 5 to 48 s each on 4 vCPUs (AMD EPYC).", "Our DFT code, PBEsol+U relaxation (20 atoms, 98 k-points, spin-polarised, 6 steps): 12 s on 16 vCPUs (Intel Xeon).", "Our DFT code, PBEsol+U single point with band energies, 3 runs (20 atoms, 242 k-points, spin-polarised): from 14 s (bands at 19 k-points) to 40 s (bands at 120 k-points) on 16 vCPUs (AMD EPYC), summing to 78 s.", "Our DFT code, PBEsol+U DFPT permittivity and Born charges with their ground state (20 atoms, 108 k-points, further k-points of its own for the field's response, spin-polarised): 33 s on 16 vCPUs (AMD EPYC).", "phono3py and FourPhonon, phonon Boltzmann transport with three-phonon scattering and randomly sampled four-phonon processes, after a fit of force constants to given forces (10 atoms, 1,089 three-phonon q-points): 4.5 min on 16 vCPUs (AMD EPYC).", "Together these used 38 vCPU-hours."]}}